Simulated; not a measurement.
{"formula": "Cs3Au3Bi2", "space_group": "R-3m", "property": "spin–orbit splittings at the band edges", "method": {"name": "r²SCAN with spin–orbit coupling", "program": "dft", "known_error": "In our tests on 11 semiconductors with no atom heavier than tellurium, r²SCAN's split-off energies were typically 5% under the measured ones (in Carrier and Wei, arXiv:cond-mat/0403409), while its gaps are usually too narrow, and its spin splittings have had only one test against measurement (Sakano et al., arXiv:1205.3005)."}, "notes": ["The bands, and so the gap, were made self-consistent with spin–orbit coupling, with no atom moved.", "The crystal has an inversion, which with time reversal keeps every level twofold, so no band's spins are split.", "Coordinates of k are in the reciprocal axes of the conventional cell.", "The remaining notes are on the crystal's structure and ground state.", "Without spin–orbit coupling, the gap in r²SCAN+rVV10 of a compound of Pb, Bi or Po can be far wider than the real one, as it is in PbTe and Bi₂Te₃.", "With spin–orbit coupling a gap in r²SCAN+rVV10 is usually too narrow, so it needn't be nearer the real one than the gap without."], "values": {"r²SCAN_gap_without_the_coupling_eV": 1.31, "r²SCAN_gap_with_the_coupling_eV": 1.1, "valence_top_at": "near k = (0.22, 0.39, 1)", "conduction_bottom_at": "zone-boundary point k = (0, 0, 1.5)", "valence_spin_splitting_meV": 0, "valence_spin_splitting_coefficient_α_eV_Å": 0, "conduction_spin_splitting_meV": 0, "conduction_spin_splitting_coefficient_α_eV_Å": 0}, "structure": {"cell": {"a": 6.72, "c": 22.559}, "sites": [["Cs", "3a", 0, 0, 0], ["Cs", "6c", 0, 0, 0.4195], ["Au", "9d", 0.5, 0, 0.5], ["Bi", "6c", 0, 0, 0.2526]], "relaxed_in": "r²SCAN+rVV10", "starting_structure": "a calculated one, made by putting other elements into a structure from the Materials Project or the Crystallography Open Database and relaxing it with the learned potential PET-OMat"}, "ground_state": {"method": "r²SCAN+rVV10", "program": "dft", "energy_above_hull_meV_per_atom": 0, "magnetic_order": "none"}, "notes_on_the_results": {"notes": ["Without the coupling, neither edge is a threefold level that lies clear of the other bands, so no split-off energy is given."]}, "run_times": {"this_property": ["r²SCAN single point, 2 runs (8 atoms): 6 s (36 k-points) and 12 s (196 k-points) on 4 vCPUs (Intel Xeon).", "r²SCAN single point with band energies, 2 runs (8 atoms, 36 k-points): 9 s (bands at 17 k-points) and 14 s (bands at 40 k-points) on 4 vCPUs (Intel Xeon).", "r²SCAN+SOC single point with band energies (8 atoms, 36 k-points, with a search for the band edges over many further k-points): 10 s on 16 vCPUs (AMD EPYC).", "Together these used 5.4 vCPU-minutes."]}}